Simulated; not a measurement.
{"formula": "Sr3Ga4Si2", "space_group": "C2/m", "property": "electric field gradients and quadrupole couplings", "method": {"name": "r²SCAN", "program": "dft", "known_error": "In our tests on 74 crystals, 83 quadrupole couplings of various elements lay typically 10% from the measured ones, and within 25% four times in five, though small ones can be far off."}, "notes": ["The gradients are for atoms at rest. Vzz is the tensor's principal value of largest size. A coupling is the size of eQVzz/h, for the isotope's tabulated quadrupole moment Q (Stone, IAEA, INDC(NDS)-0833, 2021). A site's number counts its element's sites in the structure's order."], "caution": "Some of these results are doubtful; see the notes after them.", "structure": {"cell": {"a": 11.991, "b": 4.231, "c": 8.715, "beta": 94.62}, "sites": [["Sr", "2a", 0, 0, 0], ["Sr", "4i", 0.3318, 0, 0.3342], ["Ga", "4i", 0.0513, 0, 0.3842], ["Ga", "4i", 0.2718, 0, 0.9409], ["Si", "4i", 0.3859, 0, 0.7217]], "relaxed_in": "r²SCAN", "starting_structure": "a calculated one from the Alexandria database"}, "values": {"sites": {"Sr1": {"Vzz_1e21_V_per_m2": -2.1, "asymmetry": 0.24, "isotope": "87Sr", "quadrupole_coupling_size_MHz": 15.5, "highest_NQR_line_MHz": 2.56}, "Sr2": {"Vzz_1e21_V_per_m2": 1.29, "asymmetry": 0.89, "isotope": "87Sr", "quadrupole_coupling_size_MHz": 9.55, "highest_NQR_line_MHz": 1.48}, "Ga1": {"Vzz_1e21_V_per_m2": -2.13, "asymmetry": 0.92, "Vzz_axis": "towards a neighbouring Ga", "isotope": "69Ga", "quadrupole_coupling_size_MHz": 8.81, "highest_NQR_line_MHz": 4.99}, "Ga2": {"Vzz_1e21_V_per_m2": -4.05, "asymmetry": 0.87, "Vzz_axis": "along b", "isotope": "69Ga", "quadrupole_coupling_size_MHz": 16.8, "highest_NQR_line_MHz": 9.38}, "Si": {"Vzz_1e21_V_per_m2": -1.23, "asymmetry": 0.66}}}, "ground_state": {"method": "r²SCAN", "program": "dft", "energy_above_hull_meV_per_atom": 0, "magnetic_order": "none"}, "notes_on_the_results": {"notes": ["By Löwdin's projections, Ga1's p orbital along the axis of Vzz holds 0.77 electrons, and the two across it 0.79 each on average; Ga2's p orbital along the axis of Vzz holds 0.80 electrons, and the two across it 0.78 each on average. These counts move charge from anions to cations, so they compare only between sites with like neighbours, and to about 0.03 electron. In our tests an imbalance of under 0.2 electron followed the gradient poorly.", "At Sr1, Sr2 and Si, a coarser mesh of k-points may change the gradient by up to a quarter, or by 0.04 × 10²¹ V/m² where it is small.", "Where the asymmetry is near 1, Vzz's sign and axis say little."]}, "run_times": {"this_property": ["r²SCAN single point with electric field gradients, 2 runs (9 atoms): 15 s (810 k-points) and 27 s (1,920 k-points) on 16 vCPUs (AMD EPYC).", "r²SCAN single point (9 atoms, 432 k-points): 12 s on 16 vCPUs (AMD EPYC).", "Together these used 14 vCPU-minutes."]}}